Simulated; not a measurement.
{"formula": "Co3Ir5", "space_group": "C2/c", "property": "magnetic moments under pressure", "method": {"name": "r²SCAN, from cells of slightly less and more volume with the shape and atoms relaxed, at 0 K", "program": "dft", "known_error": "In our tests of r²SCAN on three strongly magnetic metals, the net moment's fall with pressure was within 12% of the measured one in two of them, but three times too small in YFe₂, and in 29 crystals whose d ln m/d ln V was 1 or more, another meta-GGA found no magnetic order in half, and typically differed by a factor of two in the rest."}, "notes": ["The values leave out spin–orbit coupling.", "The remaining notes are on the crystal's structure and ground state.", "r²SCAN puts the magnetic metals Cr, Fe and Co too low in energy beside many of their compounds, so one that has been made can seem unstable, most of all where that element is among its competing phases.", "r²SCAN can give a metal moments that are too large, or that the real one lacks, and can choose the wrong order."], "structure": {"cell": {"a": 10.066, "b": 9.259, "c": 5.029, "beta": 116.16}, "sites": [["Co", "4e", 0, 0.0432, 0.25], ["Co", "8f", 0.1248, 0.289, 0.4964], ["Ir", "4e", 0, 0.5405, 0.25], ["Ir", "8f", 0.1223, 0.207, 0.0025], ["Ir", "8f", 0.2457, 0.0416, 0.7451]], "relaxed_in": "r²SCAN", "starting_structure": "a calculated one from the Alexandria database"}, "values": {"log_moment_slope_with_log_volume": 1.19, "hydrostatic_bulk_modulus_GPa": 293}, "ground_state": {"method": "r²SCAN", "program": "dft", "energy_above_hull_meV_per_atom": 42, "magnetic_order": "ferromagnetic"}, "notes_on_the_results": {"notes": ["With 2% less and more volume (steps of 0.02 in ln V), and the shape and atoms relaxed, in the same magnetic order, the pressure changes by +6.15 and −5.58 GPa, which is a bulk modulus of 293 GPa. Each 1% of volume changes a by 0.35%, b by 0.33% and c by 0.30%, and the angles too.", "The integral of the spin density's size, which is 1.07 μB per atom, changes by −2.48% when squeezed and by +2.26% when stretched, so d ln m/d ln V is 1.19. The net moment changes by −0.183 and +0.166 μB per formula unit."]}, "run_times": {"this_property": ["r²SCAN relaxation in a fixed cell, 7 runs (16 atoms, 486 k-points, spin-polarised): from 63 s (2 steps) to 2.0 min (4 steps) on 16 vCPUs (AMD EPYC), summing to 11 min."]}}